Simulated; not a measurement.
{"material": "TiAl on α-Ga₂O₃(0001)", "family": "contacts to zinc oxide and gallium oxide", "design": {"semiconductor": "alpha-Ga2O3", "face": "(0001)", "contact": "TiAl"}, "name": "TiAl on α-Ga₂O₃(0001)", "semiconductor": "alpha-Ga2O3", "semiconductor_face": "(0001)", "contact": "TiAl", "contact_structure": "L1₀", "contact_space_group": "P4/mmm", "spin": "none, so any magnetic order is left out", "terminating_element": null, "segregated_element": null, "method": "Periodic cells of alternating semiconductor and contact, each with two interfaces and its own orientation of the contact, which takes the strain. The learned potential PET-MAD chose each cell's endings and arrangement. Our DFT code then relaxed all but the semiconductor's middle in r²SCAN (PAW, 480 eV). A barrier joins r²SCAN's Fermi level to the bulk's HSE06 band edges through the electrostatic potential in that middle, with spin–orbit coupling in the valence edge. It and the interface energy are means of the cell's two interfaces. The interface energy is against the bulk semiconductor and the strained contact, whose strain energy is the learned potential's, at the chemical potentials given, which are in the middle of any range that is left free, and against the pure element for any added atoms. That with no reservoir has each cell at the potentials that favour it least, of those that the two crystals allow. A relaxation has settled once its forces are under 0.12 eV/Å and the next step promises under 0.03 eV, or once they are under 0.35 eV/Å and two steps have gained under 0.03 eV.", "check_against_measurements": {"summary": "This method failed its comparison with measurements on such contacts. Against published electron barriers of 28 contacts on ZnO and β-Ga₂O₃, it was 0.57 eV off (root mean square), and 0.28 eV too low on average. The difference between two contacts was 0.75 eV off, which is worse than the 0.25 eV of predicting none, as it makes barriers vary with the metal far more than measured ones do. Compounds and interface energies are unchecked. That comparison came before the search was made to favour stoichiometric faces, and a rerun of most of its cases was still worse than predicting none. The calculated gaps of ZnO and β-Ga₂O₃ are only 2.50 and 4.19 eV, against a measured 3.35 (as quoted in Allen's thesis, University of Canterbury, 2008) and 4.88 (as quoted by Mock et al., Physical Review B 96, 245205, 2017), so hole barriers are probably too low. So these values are this method's, and aren't known to be a real contact's.", "properties": {}}, "notes": ["every interface is clean and at 0 K; the search lets the outer 3 to 4 Å of each crystal mix, which for a reactive metal can take up most or all of the contact, as that may be only 11 Å thick", "the search is short and can miss the lowest arrangement, and the barriers have no image lowering or band bending", "the k-mesh is shifted to leave out the zone's centre, so states at a band's very edge aren't sampled; a negative barrier means that the Fermi level lies in the band, and its size is rough", "VASP supplied the band edges' small steps from the k-mesh to the true extrema, and the spin–orbit shift", "in choosing the cells, any more or less O than a stoichiometric face has was priced at whichever end of the semiconductor's range of chemical potentials favours it least"], "caution": "Some of these results are doubtful; see the notes after them.", "electron_barrier_eV": 0.09, "hole_barrier_eV": 4.54, "hse06_band_gap_eV": 4.62, "interface_energy_J_per_m2": -3.77, "interface_energy_with_no_reservoir_J_per_m2": -0.8, "values_are": "means over the cells", "cells_without_a_result": 0, "barrier_standard_error_eV": 1.24, "barrier_standard_error_is": "from the difference between a cell's two interfaces", "chemical_potentials_against_the_elements_eV": {"Ga": -2.59, "O": -1.72, "Ti": -0.45, "Al": -0.45}, "cells": [{"contact_face": "(111)", "contact_strains_percent": [2.4, 0.9], "area_angstrom2": 43.0, "formula": "Al18Ga34O60Ti19", "electron_barrier_eV": 0.09, "hole_barrier_eV": 4.54, "interface_energy_J_per_m2": -3.77, "rough_electron_barriers_at_the_semiconductors_upper_and_lower_faces_from_the_field_in_its_middle_eV": [-1.15, 1.33], "k_mesh": [6, 4, 1], "largest_force_eV_per_angstrom": 0.09, "relaxation_settled": true, "thickest_mixed_layer_angstrom": 0.9, "contact_atoms": 37, "contact_atoms_over_3.6_angstrom_from_the_semiconductors": 22, "structure_from_the_learned_potential": {"lattice_angstrom": [[4.984, 0.0, 0.0], [0.0, 8.633, 0.0], [0.058, 0.071, 34.498]], "species": ["Al", "Al", "Ti", "Ti", "Al", "Ti", "Ti", "Ti", "Ti", "Al", "Al", "Al", "O", "O", "O", "O", "O", "O", "Ga", "Ga", "Ga", "O", "O", "O", "O", "O", "O", "Ga", "Ga", "Ga", "Ga", "O", "O", "O", "O", "O", "O", "Ga", "Ga", "Ga", "Ga", "O", "O", "O", "O", "O", "O", "Ga", "Ga", "Ga", "Ga", "O", "O", "O", "O", "O", "O", "Ga", "Ga", "Ga", "Ga", "O", "O", "O", "O", "O", "O", "Ga", "Ga", "Ga", "Ga", "O", "O", "O", "O", "O", "O", "Ga", "Ga", "Ga", "Ga", "O", "O", "O", "O", "O", "O", "Ga", "Ga", "Ga", "Ga", "O", "O", "O", "O", "O", "O", "Ga", "Ga", "Ga", "Ti", "O", "O", "O", "O", "O", "O", "Al", "Al", "Ti", "Ti", "Al", "Ti", "Ti", "Ti", "Ti", "Al", "Al", "Al", "Al", "Al", "Al", "Ti", "Ti", "Ti", "Al", "Al", "Al", "Ti", "Ti", "Ti"], "cartesian_positions_angstrom": [[2.24, 4.165, -14.955], [2.211, 7.126, -14.944], [4.725, 5.636, -14.992], [4.771, 2.768, -14.955], [2.223, 1.327, -14.875], [4.675, -0.092, -14.851], [1.501, 5.637, -12.825], [1.377, 8.515, -12.686], [1.504, 2.732, -12.595], [3.985, 4.218, -12.606], [3.964, 7.107, -12.562], [3.9, 1.176, -12.281], [3.194, 2.794, -11.757], [3.193, 5.642, -11.727], [0.538, 4.288, -11.566], [0.559, 6.936, -11.549], [3.049, 8.313, -11.423], [0.476, 1.536, -11.392], [0.114, 5.631, -10.166], [2.597, 7.431, -9.674], [0.094, 2.578, -9.656], [1.713, 5.801, -9.195], [4.266, 4.272, -9.155], [4.284, 6.97, -9.002], [1.77, 2.82, -9.005], [4.029, 1.269, -8.98], [1.642, 0.112, -8.931], [2.531, 4.318, -8.216], [5.001, 8.597, -8.048], [2.499, 1.454, -7.758], [4.954, 5.756, -7.337], [3.198, 5.628, -6.79], [3.267, 3.015, -6.796], [3.471, 8.61, -6.751], [0.976, 4.314, -6.787], [0.794, 1.307, -6.721], [0.771, 7.294, -6.711], [-0.003, 2.85, -5.925], [2.5, 7.223, -5.865], [4.981, 0.031, -5.279], [2.494, 4.287, -5.318], [1.734, 8.5, -4.482], [4.216, 1.582, -4.493], [1.509, 2.873, -4.506], [4.237, 4.201, -4.53], [1.739, 5.872, -4.515], [4.015, 7.191, -4.507], [2.492, 1.439, -3.657], [0.0, 5.755, -3.657], [0.0, 2.878, -3.064], [2.492, 7.194, -3.064], [0.757, 4.445, -2.24], [3.249, 2.75, -2.24], [0.979, 1.439, -2.24], [3.249, 0.128, -2.24], [0.757, 7.066, -2.24], [3.471, 5.755, -2.24], [2.492, 4.316, -1.417], [0.0, 0.0, -1.417], [2.492, 1.439, -0.823], [0.0, 5.755, -0.823], [4.228, 1.311, 0.0], [1.736, 3.006, 0.0], [4.005, 4.316, 0.0], [1.736, 5.627, 0.0], [4.228, 7.322, 0.0], [1.513, 8.633, 0.0], [0.0, 2.878, 0.823], [2.492, 7.194, 0.823], [2.492, 4.316, 1.417], [4.984, 8.633, 1.417], [3.249, 5.884, 2.24], [0.757, 4.188, 2.24], [3.471, 2.878, 2.24], [0.757, 1.567, 2.24], [3.249, 8.505, 2.24], [0.979, 7.194, 2.24], [0.0, 5.755, 3.064], [2.492, 1.439, 3.064], [0.0, 2.878, 3.657], [2.492, 7.194, 3.657], [1.73, 2.75, 4.547], [4.229, 4.434, 4.534], [1.514, 5.768, 4.538], [4.214, 7.061, 4.52], [1.758, 0.136, 4.519], [4.005, 1.449, 4.54], [2.49, 4.322, 5.312], [4.999, 8.631, 5.22], [-0.003, 5.742, 5.896], [2.486, 1.464, 5.922], [0.725, 7.352, 6.728], [0.738, 1.333, 6.781], [0.969, 4.334, 6.796], [3.279, 5.624, 6.776], [3.394, 8.636, 6.814], [3.253, 2.979, 6.846], [2.454, 7.172, 7.502], [0.01, 2.895, 7.612], [4.937, 0.018, 8.008], [2.494, 4.337, 8.238], [1.796, 6.064, 8.934], [1.453, 2.876, 9.091], [4.244, 4.201, 9.126], [4.152, 7.315, 9.202], [4.246, 1.43, 9.198], [1.49, 8.601, 9.265], [0.8, 7.082, 10.246], [0.8, 1.443, 10.343], [3.302, 5.722, 10.43], [3.238, 2.899, 10.466], [0.697, 4.217, 10.492], [3.271, 8.652, 10.538], [-0.047, 5.732, 12.653], [4.911, 2.802, 12.687], [-0.046, 8.584, 12.72], [2.451, 7.157, 12.672], [2.446, 1.409, 12.706], [2.434, 4.285, 12.705], [4.051, 1.398, 15.009], [4.039, 4.277, 14.981], [4.042, 7.149, 14.992], [1.559, 2.828, 14.978], [1.547, 5.721, 14.959], [1.568, 8.591, 14.982], [0.678, 1.392, 17.294], [0.662, 4.271, 17.249], [0.661, 7.17, 17.266], [3.16, 2.826, 17.3], [3.139, 5.717, 17.274], [3.168, 8.594, 17.3]]}, "structure_relaxed_in_r2scan": {"lattice_angstrom": [[4.984, 0.0, 0.0], [0.0, 8.633, 0.0], [-0.012, 0.032, 34.379]], "species": ["Al", "Al", "Ti", "Ti", "Al", "Ti", "Ti", "Ti", "Ti", "Al", "Al", "Al", "O", "O", "O", "O", "O", "O", "Ga", "Ga", "Ga", "O", "O", "O", "O", "O", "O", "Ga", "Ga", "Ga", "Ga", "O", "O", "O", "O", "O", "O", "Ga", "Ga", "Ga", "Ga", "O", "O", "O", "O", "O", "O", "Ga", "Ga", "Ga", "Ga", "O", "O", "O", "O", "O", "O", "Ga", "Ga", "Ga", "Ga", "O", "O", "O", "O", "O", "O", "Ga", "Ga", "Ga", "Ga", "O", "O", "O", "O", "O", "O", "Ga", "Ga", "Ga", "Ga", "O", "O", "O", "O", "O", "O", "Ga", "Ga", "Ga", "Ga", "O", "O", "O", "O", "O", "O", "Ga", "Ga", "Ga", "Ti", "O", "O", "O", "O", "O", "O", "Al", "Al", "Ti", "Ti", "Al", "Ti", "Ti", "Ti", "Ti", "Al", "Al", "Al", "Al", "Al", "Al", "Ti", "Ti", "Ti", "Al", "Al", "Al", "Ti", "Ti", "Ti"], "cartesian_positions_angstrom": [[2.312, 4.23, -14.869], [2.277, 7.151, -14.853], [4.754, 5.661, -14.877], [4.882, 2.801, -14.946], [2.295, 1.354, -14.815], [4.722, -0.031, -14.774], [1.524, 5.656, -12.739], [1.438, 8.586, -12.611], [1.538, 2.803, -12.568], [4.0, 4.302, -12.522], [4.055, 7.153, -12.478], [3.958, 1.235, -12.27], [3.248, 2.831, -11.732], [3.305, 5.741, -11.505], [0.553, 4.277, -11.434], [0.704, 7.01, -11.392], [3.106, 8.38, -11.391], [0.505, 1.572, -11.336], [-0.007, 5.664, -10.164], [2.48, 7.385, -9.749], [0.087, 2.62, -9.696], [1.568, 5.795, -9.044], [4.243, 4.309, -9.037], [4.178, 7.002, -8.983], [1.732, 2.824, -8.936], [4.034, 1.339, -8.917], [1.628, 0.085, -8.892], [2.502, 4.317, -8.168], [4.957, 8.592, -8.068], [2.477, 1.445, -7.757], [4.972, 5.734, -7.424], [3.222, 5.62, -6.746], [3.242, 3.004, -6.732], [3.459, 8.617, -6.716], [0.966, 4.318, -6.706], [0.785, 1.292, -6.682], [0.738, 7.28, -6.681], [-0.013, 2.842, -5.926], [2.489, 7.209, -5.884], [4.978, 0.018, -5.296], [2.491, 4.284, -5.311], [1.728, 8.493, -4.454], [4.223, 1.569, -4.459], [1.506, 2.874, -4.462], [4.224, 4.191, -4.476], [1.744, 5.87, -4.475], [4.006, 7.194, -4.47], [2.492, 1.439, -3.657], [0.0, 5.755, -3.657], [0.0, 2.878, -3.064], [2.492, 7.194, -3.064], [0.757, 4.445, -2.24], [3.249, 2.75, -2.24], [0.979, 1.439, -2.24], [3.249, 0.128, -2.24], [0.757, 7.066, -2.24], [3.471, 5.755, -2.24], [2.492, 4.316, -1.417], [0.0, 0.0, -1.417], [2.492, 1.439, -0.823], [0.0, 5.755, -0.823], [4.228, 1.311, 0.0], [1.736, 3.006, 0.0], [4.005, 4.316, 0.0], [1.736, 5.627, 0.0], [4.228, 7.322, 0.0], [1.513, 8.633, 0.0], [0.0, 2.878, 0.823], [2.492, 7.194, 0.823], [2.492, 4.316, 1.417], [4.984, 8.633, 1.417], [3.249, 5.884, 2.24], [0.757, 4.188, 2.24], [3.471, 2.878, 2.24], [0.757, 1.567, 2.24], [3.249, 8.505, 2.24], [0.979, 7.194, 2.24], [0.0, 5.755, 3.064], [2.492, 1.439, 3.064], [0.0, 2.878, 3.657], [2.492, 7.194, 3.657], [1.738, 2.751, 4.51], [4.219, 4.439, 4.507], [1.51, 5.759, 4.5], [4.224, 7.062, 4.487], [1.742, 0.135, 4.484], [4.006, 1.442, 4.495], [2.485, 4.325, 5.329], [4.99, 8.629, 5.233], [-0.002, 5.746, 5.91], [2.491, 1.454, 5.908], [0.767, 7.331, 6.715], [0.751, 1.325, 6.74], [0.969, 4.31, 6.74], [3.26, 5.649, 6.75], [3.421, 8.627, 6.732], [3.269, 2.976, 6.786], [2.476, 7.193, 7.627], [0.019, 2.878, 7.61], [4.938, -0.013, 7.976], [2.521, 4.337, 8.213], [1.692, 5.93, 9.008], [1.486, 2.903, 9.081], [4.278, 4.177, 9.052], [3.972, 7.296, 9.019], [4.3, 1.448, 9.106], [1.499, 8.495, 9.153], [0.869, 7.092, 10.341], [0.811, 1.418, 10.356], [3.372, 5.722, 10.372], [3.29, 2.847, 10.398], [0.722, 4.215, 10.413], [3.278, 8.639, 10.48], [-0.051, 5.708, 12.604], [4.898, 2.836, 12.636], [-0.028, 8.581, 12.63], [2.437, 7.151, 12.607], [2.42, 1.406, 12.633], [2.421, 4.284, 12.629], [4.039, 1.4, 14.962], [4.028, 4.274, 14.947], [4.036, 7.148, 14.948], [1.566, 2.83, 14.911], [1.54, 5.719, 14.905], [1.558, 8.594, 14.94], [0.669, 1.381, 17.221], [0.655, 4.28, 17.192], [0.663, 7.163, 17.215], [3.13, 2.827, 17.256], [3.128, 5.724, 17.209], [3.169, 8.585, 17.233]]}}], "notes_on_the_results": {"notes": ["in cell 1 one or more of the contact's atoms have at least four O neighbours, as in their oxide, which the mixed layer's thickness can miss; the barrier is that of this reacted interface", "in cell 1 the two interfaces together hold much more O than the semiconductor's formula gives, as the search could add and remove atoms; a real contact with less O to draw on could have another barrier", "at electron barriers under 0.27 eV the Fermi level is inside r²SCAN's own conduction band, whose electrons may hold the barrier up", "a negative interface energy may mean that the two crystals gain by reacting, or may come from where a free chemical potential was put in its range. The barrier is that of the arrangements found, and another search could give a different one", "the search could add or remove atoms at the chemical potentials given, as if from a reservoir, and the interface energy includes what that gained; had the two crystals been their only source, with pure elements left over, the same cells would give −0.80 J/m², or less if those elements reacted in turn"]}, "run_times": ["structure search with the learned potential PET-MAD (131 atoms): 948 s on 16 vCPUs (AMD EPYC).", "r²SCAN relaxation in our DFT code (131 atoms): 232 s on 16 vCPUs (AMD EPYC).", "r²SCAN single point in our DFT code (131 atoms): 553 s on 16 vCPUs (AMD EPYC)."]}